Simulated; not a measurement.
{"formula": "TiSi2", "space_group": "Fddd", "property": "barrier to an atom's migration", "of": {"atom": "Si", "mechanism": "vacancy", "path": "the easiest"}, "method": {"name": "r²SCAN in a supercell, on paths from nudged elastic bands in the learned potential PET-MAD", "program": "The DFT code, with UPET 0.3.1 and ASE 3.30 for the paths", "known_error": "For vacancies in eight pure metals in our tests, plain r²SCAN missed measured barriers by 0.12 eV on average."}, "notes": ["The barrier is the least energy, above the lowest form of one isolated vacancy, at which the hops that were found join into an endless path. The energy to make the vacancy, its binding to other defects, and zero-point motion are left out.", "The supercell has 48 atoms and repeats every 9.5 Å, with the crystal's lattice held. The vacancy is neutral, since the crystal is a metal.", "The potential's own values and the size corrections come from structures that the learned potential PET-MAD relaxed and DFT didn't. The potential was trained on r²SCAN.", "Only hops between Si's own sites were tried, though in an alloy a path through another element's may be lower.", "Each energy has its own size correction, for the strain between the defect and its periodic copies, which the potential finds in a cell of 288 atoms.", "Fixed settings of the search for hops, unless a run says otherwise: BFGS relaxes the defect's forms to 0.015 eV/Å or for 150 steps, whichever comes first. A band starts with 5 to 9 images between its ends, and has springs of 1 eV/Å² and the improved tangent. FIRE moves it to 0.3 eV/Å or for 25 steps, and then, with its top image climbing and looser limits for the others, to 0.04 eV/Å or for 80 steps. A band that passes a resting place is split there. A top image that hasn't settled is then moved on its own, by BFGS. A hop is given up if its ends relax to other places, if over 0.12 eV/Å is left on its top image, or if an atom jumps over 2.2 Å between images. In a larger cell BFGS relaxes each form and saddle to 0.01 eV/Å or for 110 steps, with a saddle kept from moving along its band. Any band still running 120 minutes into the search is stopped, and so is any relaxation at 180 minutes.", "Fixed settings of DFT's correction of a hop: it takes up to 10 quasi-Newton steps, which start from the potential's force constants and move no atom over 0.2 Å. They end once the next is predicted to change the energy by under 0.02 eV, or 0.06 after the last that is allowed, and that change is added. A saddle whose first forces reach 0.15 eV/Å (rms) is also tested by a step off it.", "The remaining notes are on the crystal's structure and ground state.", "A real form can lie above another if it is made at high pressure or temperature. DFT can also misrank two forms, as r²SCAN puts rutile above anatase, and hcp Co above bcc."], "caution": "Some of these results are doubtful; see the notes after them.", "structure": {"origin_choice": 2, "cell": {"a": 4.779, "b": 8.24, "c": 8.514}, "sites": [["Ti", "8a", 0.125, 0.125, 0.125], ["Si", "16f", 0.125, 0.4624, 0.125]], "relaxed_in": "r²SCAN", "starting_structure": "a measured one from the Crystallography Open Database"}, "values": {"barrier_eV": 0.4, "path_crosses_the_crystal": "along a", "hops_calculated_in_DFT": [{"between": "two Si sites", "length_Å": 2.79, "direction": "in the ab plane", "saddle_above_the_lowest_form_eV": 0.4}], "neighbours_of_the_moving_atom": {"at_the_limiting_saddle": "2 Si at 2.32 Å and 5 Ti at 2.50 to 2.89 Å", "nearest_other_atom_there": "Si at 3.59 Å", "nearest_Si_there_had_they_not_moved": "2.18 Å", "nearest_Si_when_it_is_on_its_lattice_site": "5 at 2.52 to 2.79 Å"}, "size_correction_in_the_barrier_eV": -0.01, "by_the_learned_potential_alone": {"barrier_eV": 0.24, "energies_along_the_limiting_hop_without_size_correction_eV": [0.01, 0.18, 0.24, 0.25, 0.24, 0.18, 0.0], "limiting_hop_bows_by_Å": 0.4}}, "ground_state": {"method": "r²SCAN", "program": "dft", "energy_above_hull_meV_per_atom": 23, "magnetic_order": "none"}, "notes_on_the_results": {"notes": ["On the potential's vacancy and saddle, r²SCAN found forces of 0.13 eV/Å (rms). Relaxing them in r²SCAN moved atoms by up to 0.03 Å. That took 1 step for the vacancy and 1 step for the saddle.", "By the potential alone, on structures that it relaxed and with its size corrections, joining hops into one network in the ab plane takes 0.02 eV more than its own easiest path.", "Joining hops into one network in all three directions takes 0.74 eV, by a calculation that rests partly on structures which only the potential relaxed.", "In the supercell the potential has 0.25 eV for the saddle that limits its own easiest path, and on the same structures, with no atom moved, a second potential, PET-OMat, has 0.45 eV.", "The search follows a limited number of forms and hops, and can miss a lower path. Of 4 candidate hops, 3 were followed to a saddle.", "The remaining notes are on the crystal's structure and ground state.", "The crystal lies 23 meV per atom above another structure of this formula, one from the Materials Project in space group Cmcm."]}, "run_times": {"this_property": ["The learned potential PET-MAD, relaxations and nudged elastic bands for a vacancy's hops (47 atoms, at least 3 paths, minima and saddles relaxed again with 287 atoms): 81 s on 16 vCPUs (Intel Xeon).", "The learned potential PET-MAD, finite-difference Hessian to precondition DFT's steps, 2 runs (47 atoms): 25 to 27 s each on 4 vCPUs (Intel Xeon).", "r²SCAN single point, 4 runs (47 atoms, 105 k-points): 83 s to 2.5 min each on 16 vCPUs, summing to 8.5 min.", "Together these used 2.7 vCPU-hours."]}}